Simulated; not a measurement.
{"material": "amorphous CaMgO₂ on monolayer MoS₂", "family": "amorphous insulators on monolayer channels", "design": {"channel": "MoS2", "host": "Ca", "guest": "Mg", "share": 0.5, "nitrogen": 0}, "what": "one cell of amorphous CaMgO₂", "formula": "Ca30Mg30O60", "method": "Quenched from the melt with the learned potential PET-MAD, which also gave the vibrations, and relaxed with its cell in r²SCAN (our DFT code). The gap with vibrations is from one snapshot, so its difference from the gap at rest is noisy. A gap is at Γ. It passes over one filled level for every 20 anions, and up to as many empty ones that are spread over fewer than ten atoms. The optical permittivity is from r²SCAN in VASP.", "check_against_measurements": {"summary": "This method failed its check, against 20 barriers for holes by photoemission on MoS₂ and WS₂ of one or more layers. A change of insulator was 1.31 eV off (root mean square), where 0.5 was allowed and predicting no change gives 1.28. The values were 1.0 eV off, and the worst, one each of TiO₂ and ZnO, 2.5 eV. Three changes of channel on silica were 0.95 eV off, against 0.57. Six conduction edges by internal photoemission were from 0.4 eV too low to 1.4 eV too high. These figures are from before hydrogen was tethered to the anions in the melt. The channel's gap, which the barrier for electrons subtracts, is unchecked, as are the density, the permittivity and the bonds.", "properties": {}}, "caveats": ["By our own rule, a cell is partly crystallised if its cations' strongest Bragg peak is over half a perfect crystal's. Glassy ones have 0.15 to 0.4 of it, and some lie between.", "The hybrid's gaps of these glasses can miss those of real films by about 2 eV either way. Silica's is 9.9 eV against a measured 8.9 (Afanas'ev and Stesmans, 2000)."], "quench_ps": 14.1, "partly_crystallised": false, "density_g_cm3": 2.808, "optical_permittivity_zz": 3.073, "gap_ev": {"r2scan": 3.205, "hse06": 4.151, "dielectric_dependent_pbe0": 5.55, "dielectric_dependent_pbe0_with_vibrations": 5.297}, "cations": {"Ca": {"anions_around": 5.133, "median_bond_angstrom": 2.343}, "Mg": {"anions_around": 4.1, "median_bond_angstrom": 1.982}}, "largest_force_left_ev_angstrom": 0.051, "structure_from_learned_potential": {"lattice_angstrom": [[11.982, 0.0, 0.0], [0.0, 11.982, 0.0], [0.0, 0.0, 11.982]], "sites_fractional": [["Mg", 0.283, 0.2751, 0.861], ["Ca", 0.8711, 0.9297, 0.1952], ["Mg", 0.9997, 0.6221, 0.9981], ["Ca", 0.075, 0.1586, 0.8611], ["Mg", 0.9071, 0.4743, 0.6129], ["O", 0.8916, 0.2277, 0.8622], ["O", 0.2062, 0.5318, 0.7095], ["O", 0.4404, 0.4211, 0.4252], ["Mg", 0.5369, 0.1607, 0.419], ["Ca", 0.1285, 0.3873, 0.0918], ["O", 0.5363, 0.5592, 0.613], ["Ca", 0.5137, 0.201, 0.8523], ["O", 0.6403, 0.5999, 0.3551], ["O", 0.6468, 0.2914, 0.4072], ["Mg", 0.8302, 0.4501, 0.0798], ["Ca", 0.3869, 0.422, 0.0887], ["O", 0.5832, 0.7229, 0.9971], ["Ca", 0.27, 0.2235, 0.3236], ["O", 0.4113, 0.6873, 0.173], ["Mg", 0.1895, 0.829, 0.4645], ["O", 0.2134, 0.7583, 0.3164], ["O", 0.5571, 0.4196, 0.1692], ["O", 0.7655, 0.484, 0.5379], ["Mg", 0.519, 0.3436, 0.3077], ["O", 0.1919, 0.4713, 0.4832], ["O", 0.791, 0.5803, 0.1662], ["Mg", 0.2158, 0.977, 0.9427], ["O", 0.9614, 0.4335, 0.3046], ["Mg", 0.954, 0.2703, 0.2461], ["O", 0.1116, 0.6678, 0.8865], ["O", 0.1281, 0.3496, 0.8573], ["Mg", 0.1444, 0.3768, 0.6852], ["Ca", 0.7575, 0.833, 0.7943], ["O", 0.7072, 0.6577, 0.7548], ["O", 0.985, 0.616, 0.5773], ["O", 0.2142, 0.9948, 0.4896], ["O", 0.0121, 0.3535, 0.5871], ["O", 0.2952, 0.3037, 0.6977], ["Ca", 0.971, 0.6743, 0.7531], ["Mg", 0.738, 0.2873, 0.8549], ["O", 0.388, 0.7236, 0.7935], ["Mg", 0.6544, 0.3266, 0.0786], ["Mg", 0.3775, 0.9838, 0.4857], ["Ca", 0.5879, 0.6046, 0.1738], ["Ca", 0.3543, 0.4492, 0.5933], ["Mg", 0.0595, 0.7764, 0.2715], ["Ca", 0.86, 0.166, 0.051], ["Ca", 0.2647, 0.9268, 0.2188], ["Mg", 0.3771, 0.7474, 0.3206], ["O", 0.0697, 0.1164, 0.6772], ["O", 0.462, 0.1928, 0.2775], ["Mg", 0.1812, 0.5161, 0.8669], ["O", 0.8156, 0.9289, 0.0078], ["Ca", 0.7601, 0.4481, 0.3416], ["O", 0.4276, 0.1349, 0.5312], ["O", 0.7264, 0.9678, 0.6761], ["Ca", 0.2366, 0.6877, 0.0701], ["Ca", 0.8701, 0.0731, 0.7114], ["O", 0.6487, 0.0343, 0.4351], ["O", 0.0554, 0.6693, 0.1415], ["O", 0.4084, 0.9013, 0.3497], ["O", 0.0625, 0.9345, 0.2237], ["Ca", 0.04, 0.0258, 0.3925], ["Ca", 0.0906, 0.9219, 0.6527], ["O", 0.063, 0.2257, 0.3898], ["Ca", 0.5657, 0.048, 0.6502], ["Ca", 0.2708, 0.1234, 0.6482], ["O", 0.2652, 0.3805, 0.2239], ["O", 0.642, 0.2557, 0.7273], ["O", 0.1878, 0.8867, 0.8111], ["Mg", 0.0619, 0.3895, 0.4297], ["Mg", 0.9281, 0.7359, 0.4863], ["O", 0.9742, 0.4658, 0.0138], ["Mg", 0.0076, 0.1973, 0.5491], ["O", 0.4245, 0.9207, 0.6283], ["Ca", 0.6259, 0.3719, 0.5824], ["Ca", 0.756, 0.7476, 0.0627], ["O", 0.8716, 0.6919, 0.9239], ["Mg", 0.7604, 0.9373, 0.5229], ["Mg", 0.9447, 0.5839, 0.2337], ["Mg", 0.0878, 0.0831, 0.137], ["O", 0.9353, 0.8747, 0.753], ["Ca", 0.2894, 0.523, 0.3406], ["O", 0.3027, 0.8686, 0.0338], ["Ca", 0.7793, 0.1572, 0.3868], ["Ca", 0.4083, 0.7368, 0.6057], ["O", 0.272, 0.1099, 0.8536], ["Ca", 0.9929, 0.8675, 0.9273], ["O", 0.2076, 0.7499, 0.6075], ["Ca", 0.5366, 0.632, 0.8343], ["O", 0.5357, 0.0206, 0.8378], ["O", 0.7129, 0.8298, 0.2322], ["O", 0.3996, 0.28, 0.9753], ["O", 0.2538, 0.5127, 0.0068], ["Ca", 0.3879, 0.9132, 0.8098], ["Mg", 0.7868, 0.5582, 0.859], ["O", 0.0291, 0.8579, 0.4727], ["Ca", 0.5746, 0.9433, 0.2818], ["O", 0.7261, 0.4292, 0.9492], ["O", 0.8872, 0.0823, 0.5197], ["O", 0.9163, 0.7124, 0.326], ["O", 0.3874, 0.6509, 0.4433], ["Mg", 0.6985, 0.6276, 0.5925], ["O", 0.7644, 0.7687, 0.5071], ["O", 0.9068, 0.4914, 0.7743], ["Ca", 0.6405, 0.0056, 0.9862], ["O", 0.6634, 0.1956, 0.9814], ["O", 0.2428, 0.1039, 0.183], ["Ca", 0.4096, 0.132, 0.1068], ["Mg", 0.4589, 0.8144, 0.0667], ["Mg", 0.1467, 0.6008, 0.5737], ["O", 0.5103, 0.9677, 0.1094], ["Mg", 0.9641, 0.3793, 0.8749], ["Mg", 0.5178, 0.562, 0.4483], ["Mg", 0.2246, 0.7306, 0.7764], ["Mg", 0.7506, 0.7205, 0.3448], ["O", 0.8871, 0.1045, 0.2439], ["O", 0.7965, 0.316, 0.1671], ["O", 0.0666, 0.0237, 0.9874], ["O", 0.0289, 0.2326, 0.1059]]}, "structure_after_r2scan": {"lattice_angstrom": [[12.295, 0.129, -0.136], [0.129, 11.872, 0.1], [-0.136, 0.1, 11.718]], "sites_fractional": [["Mg", 0.2799, 0.2807, 0.8631], ["Ca", 0.8652, 0.9233, 0.2081], ["Mg", 0.0021, 0.6209, 0.9939], ["Ca", 0.0759, 0.1628, 0.8657], ["Mg", 0.9106, 0.4779, 0.6112], ["O", 0.8905, 0.2278, 0.8619], ["O", 0.21, 0.5288, 0.713], ["O", 0.4416, 0.4156, 0.4274], ["Mg", 0.5372, 0.1628, 0.4271], ["Ca", 0.1206, 0.3859, 0.1123], ["O", 0.5415, 0.5609, 0.6147], ["Ca", 0.5153, 0.2127, 0.8507], ["O", 0.6361, 0.6064, 0.3612], ["O", 0.6442, 0.2936, 0.4078], ["Mg", 0.8317, 0.448, 0.0844], ["Ca", 0.3811, 0.4367, 0.0881], ["O", 0.585, 0.7325, 0.9924], ["Ca", 0.2839, 0.2132, 0.3344], ["O", 0.4122, 0.6772, 0.168], ["Mg", 0.1962, 0.825, 0.4574], ["O", 0.2147, 0.7543, 0.302], ["O", 0.5553, 0.4225, 0.1667], ["O", 0.7706, 0.4868, 0.5347], ["Mg", 0.5162, 0.3405, 0.3038], ["O", 0.1917, 0.4639, 0.4847], ["O", 0.7847, 0.5789, 0.1708], ["Mg", 0.2192, 0.9715, 0.9293], ["O", 0.9722, 0.4375, 0.2911], ["Mg", 0.9507, 0.2651, 0.2467], ["O", 0.1112, 0.6765, 0.883], ["O", 0.1258, 0.3522, 0.8576], ["Mg", 0.1448, 0.3769, 0.6823], ["Ca", 0.7662, 0.8299, 0.7998], ["O", 0.7115, 0.659, 0.7519], ["O", 0.9898, 0.617, 0.5712], ["O", 0.2183, 0.9901, 0.4895], ["O", 0.012, 0.3543, 0.5861], ["O", 0.2897, 0.2963, 0.6954], ["Ca", 0.9732, 0.6804, 0.7491], ["Mg", 0.739, 0.2883, 0.8553], ["O", 0.3917, 0.7063, 0.7983], ["Mg", 0.6553, 0.33, 0.08], ["Mg", 0.3792, 0.9763, 0.4892], ["Ca", 0.5871, 0.6068, 0.1721], ["Ca", 0.3533, 0.4416, 0.5969], ["Mg", 0.0575, 0.7838, 0.2748], ["Ca", 0.8538, 0.1574, 0.0523], ["Ca", 0.2634, 0.9286, 0.2147], ["Mg", 0.3768, 0.742, 0.3151], ["O", 0.073, 0.1128, 0.6796], ["O", 0.4667, 0.1848, 0.2762], ["Mg", 0.1745, 0.5168, 0.8717], ["O", 0.8149, 0.9334, 0.0125], ["Ca", 0.7553, 0.4502, 0.3386], ["O", 0.4234, 0.1291, 0.5308], ["O", 0.7309, 0.9714, 0.6855], ["Ca", 0.2261, 0.6931, 0.0814], ["Ca", 0.8786, 0.0658, 0.7204], ["O", 0.6475, 0.0362, 0.4404], ["O", 0.0421, 0.6854, 0.1365], ["O", 0.4055, 0.8965, 0.3473], ["O", 0.0607, 0.9401, 0.2181], ["Ca", 0.0391, 0.0294, 0.3866], ["Ca", 0.095, 0.9195, 0.6469], ["O", 0.0553, 0.2247, 0.3895], ["Ca", 0.5674, 0.0421, 0.6518], ["Ca", 0.2686, 0.1103, 0.6635], ["O", 0.2747, 0.3708, 0.227], ["O", 0.639, 0.2652, 0.7282], ["O", 0.2225, 0.8975, 0.7844], ["Mg", 0.0618, 0.3884, 0.4269], ["Mg", 0.9293, 0.74, 0.4792], ["O", 0.9708, 0.4669, 0.0186], ["Mg", 0.0046, 0.1963, 0.5515], ["O", 0.4441, 0.9043, 0.6269], ["Ca", 0.631, 0.3794, 0.5813], ["Ca", 0.7544, 0.7485, 0.0656], ["O", 0.8716, 0.6952, 0.9246], ["Mg", 0.761, 0.9419, 0.5286], ["Mg", 0.9392, 0.5929, 0.2294], ["Mg", 0.0915, 0.0815, 0.1283], ["O", 0.9442, 0.8755, 0.757], ["Ca", 0.2885, 0.5156, 0.3415], ["O", 0.3, 0.8628, 0.0309], ["Ca", 0.7745, 0.1584, 0.3863], ["Ca", 0.407, 0.7253, 0.6071], ["O", 0.2668, 0.1191, 0.873], ["Ca", 0.9843, 0.8643, 0.9477], ["O", 0.2111, 0.7438, 0.6027], ["Ca", 0.5487, 0.6238, 0.8298], ["O", 0.5284, 0.0301, 0.8373], ["O", 0.6998, 0.8373, 0.2292], ["O", 0.4021, 0.2993, 0.9684], ["O", 0.2298, 0.5155, 0.0243], ["Ca", 0.4063, 0.8968, 0.8133], ["Mg", 0.7947, 0.5597, 0.8582], ["O", 0.0386, 0.8501, 0.4552], ["Ca", 0.5634, 0.9549, 0.2805], ["O", 0.7291, 0.4326, 0.9485], ["O", 0.8878, 0.0792, 0.5224], ["O", 0.9051, 0.7282, 0.3146], ["O", 0.3818, 0.6436, 0.4419], ["Mg", 0.7001, 0.6312, 0.5865], ["O", 0.7714, 0.7735, 0.5085], ["O", 0.9145, 0.4974, 0.7754], ["Ca", 0.6339, 0.0047, 0.9891], ["O", 0.6659, 0.1969, 0.9833], ["O", 0.2405, 0.1079, 0.1845], ["Ca", 0.3965, 0.1384, 0.096], ["Mg", 0.4548, 0.8115, 0.0653], ["Mg", 0.1476, 0.5982, 0.5724], ["O", 0.4977, 0.9701, 0.1026], ["Mg", 0.9652, 0.3782, 0.8785], ["Mg", 0.5141, 0.5595, 0.4476], ["Mg", 0.2321, 0.7295, 0.7751], ["Mg", 0.7431, 0.7272, 0.3455], ["O", 0.8812, 0.1003, 0.2492], ["O", 0.7939, 0.3159, 0.1765], ["O", 0.0744, 0.0145, 0.9784], ["O", 0.021, 0.228, 0.1016]]}, "run_times": ["r²SCAN and HSE06 on the channel in our DFT code, 2 runs (3 to 12 atoms): 8 to 30 s each on 16 vCPUs (AMD EPYC, Intel Xeon).", "melt, quench and vibrations of the glass with PET-MAD, 6 runs (120 atoms): 2,224 to 3,639 s each on 4 vCPUs (AMD EPYC).", "r²SCAN relaxation of the glass in our DFT code, 6 runs (120 atoms): 100 to 439 s each on 16 vCPUs (AMD EPYC, Intel Xeon).", "levels of the glass in our DFT code, once with HSE06 and twice with dielectric-dependent PBE0, 6 runs (120 atoms): 294 to 620 s each on 16 vCPUs (AMD EPYC).", "melt and quench of the film with PET-MAD, 16 runs (144 atoms): 1,894 to 3,994 s each on 4 vCPUs (AMD EPYC).", "relaxation of the sheet on the film with PET-MAD and D3, 16 runs (180 atoms): 524 to 746 s each on 4 vCPUs (AMD EPYC).", "r²SCAN+rVV10 relaxation of the stack in our DFT code, 16 runs (180 atoms): 77 to 166 s each on 16 vCPUs (AMD EPYC)."]}